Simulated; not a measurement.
{"title": "GaCl leaving (*N)₂(*NCl)GaCl, on bare GaN(10-10) (after 1 Cl₂)", "sort": "desorption of a product", "process": "chemical etching, by neutral molecules or atoms in a vacuum, with no ions, light or solvent", "equation": "(*N)₂(*NCl)GaCl → the surface without it + GaCl(g)", "notation": "A star marks an atom that is bound to the rest of the solid, a dot a dangling bond, and (g) one molecule or atom in the gas.", "surface": "bare GaN(10-10). The surface had already been through *Ga + *N + Cl₂(g) → *Ga–Cl + *N–Cl. Each earlier step gave the lowest such product that a search found, whatever its barrier.", "series": [{"series": "A surface atom desorbs with its end groups (the earlier steps: 1 × Cl₂ on one cation; what leaves with it: Cl)", "what_changes": "the surface and its site", "here": "bare GaN(10-10); Ga"}], "method": {"slab": "The slab was cut from the bulk crystal, with 4 bilayers and a bare, relaxed back. The lowest 2 are held. For this record DFT relaxed all but the 48 held atoms of the slab's 98 (Ga₄₈N₄₈Cl₂), in a periodic cell of 10.85 by 10.35 Å at 118° (0.99 nm²) that is 25 Å high. The cell's sides and the held atoms' places were set beforehand, with our DFT code, another plane-wave PAW code.", "dft": "Plane-wave PAW DFT in VASP 6.6.1, with a cutoff of 500 eV, the Γ point alone, Gaussian smearing of 0.01 eV and a dipole correction. Each gas is one molecule in a box, at the same cutoff. The PAW datasets are VASP's Cl_h, Ga_d and N_GW_new, whose projectors are applied in real space on slabs. Structures were converged on r²SCAN+rVV10's own forces, to 0.03 eV/Å unless a doubt says otherwise, by our optimiser, in which a learned potential only chooses the next point. Each energy is then a single point from a fresh start, with its total moment held at a whole number. Where a closed shell on a slab had orbitals that polarise easily, or a narrow gap, a start with opposed moments was tried too, and a triplet if that won, if the gap was narrow or, in r²SCAN+rVV10, if one atom had filled and empty levels close together. A molecule with a small gap was tried at other total moments. Other methods began from r²SCAN+rVV10's moments, and on a slab kept an open shell's total. The lowest state is given, and that search can miss a lower one. The values in HSE06-D3(BJ), rev-vdW-DF2 and RPBE are such single points on r²SCAN+rVV10's structures, and not those methods' own minima or saddles. RPBE has no dispersion term, so can put a state that dispersion binds, as it does a large adsorbed molecule, far too high. Short launches in RPBE start each run, seed its spins, and print the charges of r²SCAN+rVV10's orbitals, which they then hold still. Their energies and forces, of which VASP can warn, aren't used. HSE06's exact exchange is on VASP's coarser grid (PRECFOCK = Fast), which by an estimate puts about 1% of such cases off by 0.02 to 0.05 eV, or over 10% of a small value.", "search": "Paths were searched with the potential PET-MAD (PET-MAD-S 1.6, learned from r²SCAN without spin), with D3(BJ) added. From 1 choice of reacting atoms it relaxed 95 poses with the bonds half made, tried to climb from 1 of them to saddles, and drove the bonds from 10 other starts, and found 9 paths, repeats included. 2 of the lowest paths were then tried in DFT. The record gives the lowest, preferring those without side reactions. Each saddle has a negative curvature in DFT, and was followed down on both sides. A lower path, or another reaction altogether, may exist. Beside those counts, a second search from 21 new starts, with another learned potential, offered DFT one further path. The lowest product was also sought by a second search, from new starts.", "zero_point_terms": "They are harmonic, from the vibrations of 14 atoms at and around the reacting bonds, with all the others held. DFT's are from central differences of 0.03 Å, which soften the turning of an X–H, so that a free H₂'s or HF's reads up to about 200i cm⁻¹. "}, "known_errors": ["This sort of step hasn't been checked against measurements. Where 17 saddles from the same search were set against experiments, mostly for small molecules on silicon and metals, r²SCAN+rVV10's energy from the gas was off by 0.38 eV on average (70% of their mean size), and too low in 16. These checks, and any counts of repeated searches, are from calculations in our DFT code, another code. The quickest 26 of 28 steps that were searched afresh in both codes had the same sort of outcome, though in one a search found only a part of the path. Their r²SCAN+rVV10 barriers and other energies differed by a mean 0.018 eV (under 2%), and by at most 0.05 eV but for two reaction energies (0.13 and 0.28 eV), whose searches probably found different products. The other 2 weren't compared.", "In a random 44 steps with a whole barrier, a harder search from another seed moved that by a mean 0.04 eV (3%), and lowered no highest saddle by over 0.05 eV, but in two it found only a barrier 0.3 or 0.5 eV (5 or 48%) higher. Of eight with a partial or stray path, it lowered one by 1.05 eV (75% of those barriers' mean). Of 11 with no barrier, it gave a saddle in one. ", "Energies are electronic ones, extrapolated to no smearing, with no zero-point, thermal or entropy terms and no spin–orbit coupling. They hold for this slab and coverage, and the slab's size wasn't varied for this case.", "A surface that earlier steps prepared may not be in its lowest form. "], "doubts": ["Some of these results are doubtful; see the notes after them."], "reacting_bonds": {"mechanism_searched": "The reacting Ga atom and its Cl are drawn away from every atom that holds them. They may rest on others before they desorb.", "site_and_mechanism": "directly", "bonds_to_break": ["Ga85–N79", "Ga85–N81", "Ga85–N91"]}, "outcome": "One saddle was found on the path. The step's largest rise is from the surface before the step to the products apart. The path's end is barely a minimum, and would hardly last. The group first moves to another site (Ga85–N92 and Ga85–N94 formed), so the saddles are those of that move, and not of its leaving.", "values": [{"quantity": "barrier, for a move to another site", "definition": "The energy of the saddle less that of the surface before the step.", "eV": {"r²SCAN+rVV10": 3.4, "HSE06-D3(BJ)": 3.51, "rev-vdW-DF2": 3.18, "RPBE": 2.74}, "agreement": "The slab's 3 methods with dispersion span 0.33 eV, or 10% of r²SCAN+rVV10's value.", "zero_point_term_to_add_eV": {"r²SCAN+rVV10": -0.05}}, {"quantity": "reverse barrier, for a move to another site", "definition": "The energy of the saddle less that of the path's end.", "eV": {"r²SCAN+rVV10": 0.02, "HSE06-D3(BJ)": 0.02, "rev-vdW-DF2": 0.02, "RPBE": 0.07}, "agreement": "The slab's 3 methods with dispersion span 0.00 eV.", "zero_point_term_to_add_eV": {"r²SCAN+rVV10": -0.01}}, {"quantity": "largest rise", "definition": "Each method's own largest rise from one state to a later one, between the reactants and the products, among the states that it calculated. In r²SCAN+rVV10 it's from the surface before the step to the products apart.", "eV": {"r²SCAN+rVV10": 6.48, "HSE06-D3(BJ)": 7.04, "rev-vdW-DF2": 5.72, "RPBE": 4.68}, "agreement": "The slab's 3 methods with dispersion span 1.32 eV, or 20% of r²SCAN+rVV10's value.", "zero_point_term_to_add_eV": {"r²SCAN+rVV10": -0.11}}, {"quantity": "reaction energy", "definition": "The energy of the products apart less that of the surface before the step. It's negative where the step releases energy. The surface after is the lowest of 2 relaxed forms.", "eV": {"r²SCAN+rVV10": 6.48, "HSE06-D3(BJ)": 7.04, "rev-vdW-DF2": 5.72, "RPBE": 4.68}, "agreement": "The slab's 3 methods with dispersion agree on the sign, and span 1.32 eV, or 20% of r²SCAN+rVV10's value. RPBE, without dispersion, has the same sign as r²SCAN+rVV10.", "zero_point_term_to_add_eV": {"r²SCAN+rVV10": -0.11}}, {"quantity": "reaction energy before anything leaves, for a move to another site", "definition": "The energy of the path's end less that of the surface before the step.", "eV": {"r²SCAN+rVV10": 3.38, "HSE06-D3(BJ)": 3.49, "rev-vdW-DF2": 3.15, "RPBE": 2.68}, "agreement": "The slab's 3 methods with dispersion agree on the sign, and span 0.34 eV, or 10% of r²SCAN+rVV10's value. RPBE, without dispersion, has the same sign as r²SCAN+rVV10.", "zero_point_term_to_add_eV": {"r²SCAN+rVV10": -0.04}}, {"quantity": "desorption energy of what leaves", "definition": "The energy of the products apart less that of the path's end. It includes the surface's relaxation afterwards, and no barrier to it was searched for.", "eV": {"r²SCAN+rVV10": 3.1, "HSE06-D3(BJ)": 3.54, "rev-vdW-DF2": 2.57, "RPBE": 2.0}, "agreement": "The slab's 3 methods with dispersion agree on the sign, and span 0.97 eV, or 31% of r²SCAN+rVV10's value. RPBE, without dispersion, has the same sign as r²SCAN+rVV10.", "zero_point_term_to_add_eV": {"r²SCAN+rVV10": -0.07}}], "notes": ["A separate search over sites and conformers found no product of this equation alone that lies more than 0.05 eV below this path's."], "states": {"about": "All of these are r²SCAN+rVV10's, unless a key names another method. An atom's number is its place in the cell, and a bonded neighbour is any atom within about 1.3 times the sum of the covalent radii, which at a saddle can be a mere contact. Energies count from the surface before the step, with any arriving gas far away. An imaginary wavenumber is from DFT's curvature along a direction that the optimiser's model gave, so its size is roughly a lower limit. An atom's moment is that within its Voronoi cell. A slab's gap and edges are those of the whole thin slab at its k-points, surface states and underside included, so they aren't the material's own. Where a molecule has no bound empty level, its LUMO is a state of its box. The dipole is the whole cell's, and is positive where its positive end is on top. Bader's charges are from VASP's smooth valence density, in basins that critic2 found, and in tests lay up to 0.23 e from those of our DFT code (about 6% of Si's, and 10% of H's). ", "in_order": [{"state": "the surface before the step", "is": "a minimum", "energy_eV": 0.0, "lengths_Å": {"Ga85–N79": 1.94, "Ga85–N81": 1.94, "Ga85–N91": 2.01}, "bonded_neighbours_Å": {"N79": "Ga90 1.89, Ga85 1.94, Ga73 1.97, Ga61 1.98", "N81": "Ga87 1.89, Ga85 1.94, Ga75 1.97, Ga63 1.98", "Ga85": "N79 1.94, N81 1.94, N91 2.01, Cl97 2.15", "N91": "Cl98 1.77, Ga74 1.97, Ga76 1.97, Ga85 2.01"}, "bader_charges_e": {"N79": -1.59, "N81": -1.59, "Ga85": 1.63, "N91": -1.12}, "gap_eV": {"r²SCAN+rVV10": 1.96, "HSE06-D3(BJ)": 2.86}, "band_edges_from_the_vacuum_eV": {"r²SCAN+rVV10": {"highest_filled": -6.38, "lowest_empty": -4.42}, "HSE06-D3(BJ)": {"highest_filled": -6.86, "lowest_empty": -3.99}}, "dipole_e_Å": -0.3}, {"state": "the path's start", "is": "a minimum", "energy_eV": 0.0, "lengths_Å": {"Ga85–N79": 1.94, "Ga85–N81": 1.94, "Ga85–N91": 2.01}}, {"state": "the saddle", "is": "a saddle", "energy_eV": 3.4, "lengths_Å": {"Ga85–N79": 4.14, "Ga85–N81": 2.62, "Ga85–N91": 5.0}, "bonded_neighbours_Å": {"N79": "Ga90 1.82, Ga73 1.86, Ga61 1.89", "N81": "Ga87 1.85, Ga75 1.87, Ga63 1.96", "Ga85": "N92 1.92, N94 1.99, Cl97 2.10", "N91": "Cl98 1.78, Ga76 1.93, Ga74 1.93"}, "bader_charges_e": {"N79": -1.53, "N81": -1.55, "Ga85": 1.56, "N91": -0.97}, "gap_eV": {"r²SCAN+rVV10": 1.6, "HSE06-D3(BJ)": 2.51}, "dipole_e_Å": 0.03, "other_bonds_since_the_reactants": "Ga85–N92 and Ga85–N94 formed"}, {"state": "the path's end", "is": "a minimum", "energy_eV": 3.38, "lengths_Å": {"Ga85–N79": 4.4, "Ga85–N81": 3.07, "Ga85–N91": 5.37}, "bonded_neighbours_Å": {"N79": "Ga90 1.82, Ga73 1.86, Ga61 1.89", "N81": "Ga87 1.84, Ga75 1.85, Ga63 1.92", "Ga85": "N92 1.90, N94 1.94, Cl97 2.10", "N91": "Cl98 1.78, Ga76 1.93, Ga74 1.93"}, "bader_charges_e": {"N79": -1.53, "N81": -1.54, "Ga85": 1.54, "N91": -0.97}, "gap_eV": {"r²SCAN+rVV10": 1.56, "HSE06-D3(BJ)": 2.46}, "dipole_e_Å": 0.06, "other_bonds_since_the_reactants": "Ga85–N92 and Ga85–N94 formed"}, {"state": "the surface after the step", "is": "a minimum", "bonded_neighbours_Å": {"N79": "Ga90 1.86, Ga73 1.91, Ga61 1.93", "N81": "Ga87 1.86, Ga75 1.91, Ga63 1.93", "N91": "Cl98 1.75, Ga76 1.93, Ga74 1.93"}, "bader_charges_e": {"N79": -1.27, "N81": -1.27, "N91": -0.94}, "moments_muB": {"cell": 2.0, "N81": 0.61, "N79": 0.61, "N91": 0.24, "N92": 0.12}, "gap_eV": {"r²SCAN+rVV10": 0.42, "HSE06-D3(BJ)": 0.96}, "band_edges_from_the_vacuum_eV": {"r²SCAN+rVV10": {"highest_filled": -5.96, "lowest_empty": -5.54}, "HSE06-D3(BJ)": {"highest_filled": -6.29, "lowest_empty": -5.33}}, "dipole_e_Å": -0.05}, {"state": "the leaving gas", "is": "a molecule of GaCl", "bonded_neighbours_Å": {"Ga85": "Cl97 2.21"}, "bader_charges_e": {"Ga85": 0.64}, "homo_lumo_gap_eV": {"r²SCAN+rVV10": 4.63, "HSE06-D3(BJ)": 5.14}}]}, "structures": {"about": "Positions in Å of the reacting groups and the atoms that hold them, with the vacuum along +z. The minima and saddles are r²SCAN+rVV10's. The slab is periodic in its plane, so two bonded atoms may be printed a cell apart.", "the path's start": "Ga61 -3.68 6.83 12.39; Ga63 -0.93 8.32 12.39; Ga73 -2.46 4.55 14.36; Ga74 -5.01 9.05 14.24; Ga75 0.32 6.05 14.36; Ga76 -2.07 10.65 14.24; N79 -3.37 6.29 14.27; N81 -0.65 7.76 14.27; Ga85 -2.30 7.57 15.26; Ga87 0.40 9.21 14.90; Ga90 -5.15 6.19 14.90; N91 -3.26 9.33 15.10; N92 -0.75 4.70 15.12; N94 2.02 6.26 15.15; Cl97 -2.08 7.15 17.36; Cl98 1.25 1.03 16.63", "the saddle": "Ga61 -3.68 6.84 12.46; Ga63 -0.95 8.33 12.46; Ga73 -2.51 4.66 14.39; Ga74 -4.97 9.08 14.34; Ga75 0.35 6.08 13.90; Ga76 -2.12 10.62 14.31; N79 -3.43 6.27 14.24; N81 -0.47 7.72 14.26; Ga85 0.19 6.17 16.27; Ga87 0.38 9.24 14.89; Ga90 -5.13 6.26 14.91; N91 -3.37 9.55 15.32; N92 -0.65 4.83 15.18; N94 1.88 6.24 15.23; Cl97 -0.13 7.13 18.11; Cl98 1.02 1.53 16.63", "the path's end": "Ga61 -3.67 6.83 12.46; Ga63 -0.95 8.34 12.42; Ga73 -2.51 4.64 14.40; Ga74 -4.97 9.07 14.34; Ga75 0.29 6.12 13.97; Ga76 -2.11 10.60 14.30; N79 -3.42 6.26 14.24; N81 -0.51 7.76 14.20; Ga85 0.39 5.86 16.43; Ga87 0.36 9.23 14.88; Ga90 -5.12 6.25 14.91; N91 -3.37 9.53 15.31; N92 -0.63 4.79 15.21; N94 1.89 6.20 15.25; Cl97 0.15 6.48 18.42; Cl98 1.03 1.51 16.62"}, "notes_on_the_results": {"doubts": ["The total spin changes between the path's end and the products apart. The crossing between the spin states wasn't calculated, and may lie higher or slow the step."]}, "run_times": ["search for the lowest product with the learned potential PET-MAD and D3(BJ), 2 runs (98 atoms): 149 to 218 s each on 16 vCPUs (AMD EPYC).", "r²SCAN+rVV10 relaxation in VASP, with the learned potential PET-MAD choosing the steps, 2 runs (96 to 98 atoms): 570 to 756 s each on 16 vCPUs (AMD EPYC).", "r²SCAN+rVV10 single point in VASP, after a rough start in RPBE, 13 runs (96 to 98 atoms): 285 to 3,920 s each on 32 vCPUs (AMD EPYC, Intel Xeon).", "r²SCAN+rVV10 relaxation of a molecule in VASP, with the learned potential PET-MAD choosing the steps, 2 runs (2 atoms): 92 to 131 s each on 8 vCPUs (AMD EPYC).", "r²SCAN+rVV10 single point of a molecule in VASP, after a rough start in RPBE, 2 runs (2 atoms): 130 to 170 s each on 8 vCPUs (AMD EPYC).", "relaxations with the learned potential PET-MAD and D3(BJ) (98 atoms): 115 s on 8 vCPUs (AMD EPYC).", "search for the step's paths with the learned potential PET-MAD and D3(BJ) (98 atoms): 2,049 s on 16 vCPUs (AMD EPYC).", "starts for a second search with the learned potential PET-MAD and D3(BJ) (98 atoms): 120 s on 8 vCPUs (AMD EPYC).", "searches for saddles and their ends with a learned potential, and not DFT (98 atoms): 65 s on one shared H100.", "single points on a second search's paths with the learned potential PET-MAD and D3(BJ) (98 atoms): 51 s on 4 vCPUs (AMD EPYC).", "r²SCAN+rVV10 relaxation in VASP, with the learned potential PET-MAD choosing the steps, 7 runs (96 to 98 atoms): 652 to 2,290 s each on 32 vCPUs (AMD EPYC, Intel Xeon).", "r²SCAN+rVV10 search for saddles and their ends in VASP, with the learned potential PET-MAD choosing the steps (98 atoms): 5,078 s on 32 vCPUs (AMD EPYC).", "first guesses at the step's saddles with the learned potential PET-MAD and D3(BJ) (98 atoms): 140 s on 16 vCPUs (AMD EPYC).", "relaxations with a learned potential, and not DFT (96 atoms): 5 s on one shared H100.", "checks of the proposed structures with the learned potential PET-MAD and D3(BJ) (98 atoms): 34 s on 8 vCPUs (AMD EPYC).", "rev-vdW-DF2 single point of a molecule in VASP, after a rough start in RPBE (2 atoms): 77 s on 8 vCPUs (Intel Xeon).", "RPBE single point of a molecule in VASP, after a rough start in RPBE (2 atoms): 30 s on 8 vCPUs (Intel Xeon).", "HSE06-D3(BJ) single point of a molecule in VASP, after a rough start in RPBE (2 atoms): 44 s on 8 vCPUs (Intel Xeon).", "rev-vdW-DF2 single point in VASP, after a rough start in RPBE, 4 runs (96 to 98 atoms): 270 to 509 s each on 16 vCPUs (AMD EPYC).", "RPBE single point in VASP, after a rough start in RPBE, 4 runs (96 to 98 atoms): 207 to 472 s each on 16 vCPUs (AMD EPYC, Intel Xeon).", "HSE06-D3(BJ) single point in VASP, after a rough start in RPBE, 4 runs (96 to 98 atoms): 423 to 1,922 s each on 32 vCPUs (AMD EPYC).", "r²SCAN+rVV10 force constants by finite differences in VASP, 4 runs (96 to 98 atoms): 7,658 to 12,994 s each on 32 vCPUs (AMD EPYC, Intel Xeon).", "r²SCAN+rVV10 force constants by finite differences in VASP (2 atoms): 606 s on 8 vCPUs (Intel Xeon)."]}